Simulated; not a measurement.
{"formula": "CuSnAsSe3", "space_group": "P2_1/m", "property": "spin–orbit splittings at the band edges", "method": {"name": "r²SCAN with spin–orbit coupling", "program": "dft", "known_error": "In our tests on 11 semiconductors with no atom heavier than tellurium, r²SCAN's split-off energies were typically 5% under the measured ones (in Carrier and Wei, arXiv:cond-mat/0403409), while its gaps are usually too narrow, and its spin splittings have had only one test against measurement (Sakano et al., arXiv:1205.3005)."}, "notes": ["The bands, and so the gap, were made self-consistent with spin–orbit coupling, with no atom moved.", "The crystal has an inversion, which with time reversal keeps every level twofold, so no band's spins are split.", "Coordinates of k are in the reciprocal axes of the conventional cell.", "The remaining notes are on the crystal's structure and ground state.", "r²SCAN puts Cu's and Ag's filled d levels too high, so such a compound's gap is typically 0.6 to 1.1 eV too narrow, and can close."], "values": {"r²SCAN_gap_without_the_coupling_eV": 0.48, "r²SCAN_gap_with_the_coupling_eV": 0.46, "valence_top_at": "near k = (0.12, 0.06, −0.35)", "conduction_bottom_at": "near k = (0.17, 0, −0.46)", "valence_spin_splitting_meV": 0, "valence_spin_splitting_coefficient_α_eV_Å": 0, "conduction_spin_splitting_meV": 0, "conduction_spin_splitting_coefficient_α_eV_Å": 0}, "structure": {"cell": {"a": 8.428, "b": 3.877, "c": 8.925, "beta": 100.17}, "sites": [["Cu", "2e", 0.0647, 0.25, 0.0863], ["Sn", "2e", 0.1861, 0.25, 0.7678], ["As", "2e", 0.6726, 0.25, 0.619], ["Se", "2e", 0.1211, 0.25, 0.3634], ["Se", "2e", 0.5842, 0.25, 0.3453], ["Se", "2e", 0.769, 0.25, 0.9921]], "relaxed_in": "r²SCAN", "starting_structure": "a calculated one from the Alexandria database"}, "ground_state": {"method": "r²SCAN", "program": "dft", "energy_above_hull_meV_per_atom": 125, "magnetic_order": "none"}, "notes_on_the_results": {"notes": ["Without the coupling, neither edge is a threefold level that lies clear of the other bands, so no split-off energy is given."]}, "run_times": {"this_property": ["r²SCAN+SOC single point with band energies (12 atoms, 60 k-points, with a search for the band edges over many further k-points): 26 s on 16 vCPUs (AMD EPYC)."]}}